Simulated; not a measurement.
{"material": "CdMo6S8", "space_group": "R-3 (148)", "method": "Plane-wave PAW DFT in our DFT code, on a perfect, fully ordered crystal, which may really be disordered, or stable only at another pressure or temperature. The main method, r²SCAN, relaxed it at 0 K within its space group, and searched its primitive cell for a lower electronic or magnetic state. Its Fermi surface is in r²SCAN, PBEsol, LAK (the meta-GGA of Lebeda, Aschebrock and Kümmel), HSE06 and r²SCAN with spin–orbit coupling, all from that structure and any moments, with no further search. Spin–orbit coupling is left out unless it's named. The interpolated bands were cut into sheets at a row of energies, for a thermal mean at 295 K, and Chambers's formula was summed over the electrons' semiclassical orbits on them, without magnetic breakdown. Except in any section on phonons, the scattering isn't calculated. Every state is assumed to have either the same mean free path λ or the same relaxation time, whose size then cancels from the weak-field Hall coefficient.", "definitions": "The Hall tensor R is that of E = (R B) × J, and is negative for electrons. Its mean is a third of its trace. The Hall density is 1/|eR|, from that mean, and counts the carriers only for a single round pocket. ρλ is the resistivity times an equal path, and its mean is that of the mean conductivity. The Hall mobility is the size of the mean R over the mean resistivity, so in an anisotropic metal it mixes directions. It's left out where the anisotropy is extreme, or puts it above the mobility for every choice of axes. The ballistic conductance is per area of the named plane. x lies along a, y in the plane of a and b, and z at right angles to both.", "tests": "Our tests, as shares of a Hall tensor's largest component (or of 0.5e-10 m³/C, if that is more), for assumed scattering: in the main method, finer meshes and sheets moved about 4,000 metals' tensors at 0 K by a median 0.3%, about one in 100 by over 10%, and the worst by 56%. Our own sum over the triangles stands in for the orbits where the usual sheets failed, where ρλ differs over tenfold between directions, or where the tensors at 0 and 295 K lie very far apart. In PBEsol, VASP with BoltzTraP2 repeated 131 cells of up to 8 atoms within a median 2.5% for equal paths and 5% for equal times, though a tenth were over about 20% off, and the worst 73%. The finer settings moved the mean transverse magnetoresistance at 100 T nm by a median 0.3% of itself and up to 20%, where it's over 0.001%. HSE06's k-mesh is twice as coarse as the others', and neither it nor the phonons' meshes were tested.", "lab_check": "Our Hall coefficients missed their lab check, which was fixed beforehand for equal paths. In 15 nonmagnetic compounds at room temperature, two of them silicides and none an aluminide, the main method's differed from the measured ones by a median 59%, with one sign wrong, and 5 of 14 elements' signs were wrong too. For equal times the compounds' differed by 57%, with no sign wrong. With the phonons' own scattering they differed by 39%, with no sign wrong, in the 14 that gave a value. Most of the measurements are of films or were read off figures, and three doubtful ones were left out. Other studies of three of our worst misses, which we looked for only afterwards, differ from those used by up to tenfold and lie nearer to ours, so these figures may overstate our errors up to twofold.", "series": ["Crystals in R-3 with 6 Mo, 2+6 S and 1 X in the primitive cell: Hall coefficients"], "doubts": ["Some of these results are doubtful; see the notes after them."], "with_the_phonons'_scattering": "Its phonons weren't calculated, so its stability is unchecked too.", "Hall_coefficient_at_295_K_for_assumed_scattering_1e-10_m3_C": {"r²SCAN": {"equal_mean_free_paths": {"field along a": 1.79, "field along c": -5.41, "mean": -0.608}, "equal_relaxation_times": {"field along a": 0.336, "field along c": -8.64, "mean": -2.66}}, "PBEsol": {"equal_mean_free_paths": {"field along a": 1.87, "field along c": -6.45, "mean": -0.907}, "equal_relaxation_times": {"field along a": 0.843, "field along c": -9.67, "mean": -2.66}}, "LAK": {"equal_mean_free_paths": {"field along a": 1.81, "field along c": -4.46, "mean": -0.281}, "equal_relaxation_times": {"field along a": -0.222, "field along c": -7.55, "mean": -2.66}}, "HSE06": {"equal_mean_free_paths": {"field along a": 3.21, "field along c": -6.21, "mean": 0.07}, "equal_relaxation_times": {"field along a": 2.94, "field along c": -6.98, "mean": -0.369}}, "r²SCAN with spin–orbit coupling": {"equal_mean_free_paths": {"field along a": 1.29, "field along c": -5.44, "mean": -0.951}, "equal_relaxation_times": {"field along a": 0.76, "field along c": -8.72, "mean": -2.4}}}, "its_mean_for_equal_paths": {"sign": "The methods disagree on its sign.", "range_across_methods_1e-10_m3_C": 1.02, "as_percent_of_their_mean_size": 180.0, "equal_times_give_the_opposite_sign_in": ["HSE06"]}, "from_that_mean": {"r²SCAN": {"sign": "as of electrons", "Hall_density_1e22_per_cm3": 10.3, "Hall_density_per_atom": 1.9, "Hall_mobility_for_each_nm_of_path_cm2_V_s": 0.194}, "PBEsol": {"sign": "as of electrons", "Hall_density_1e22_per_cm3": 6.88, "Hall_density_per_atom": 1.28, "Hall_mobility_for_each_nm_of_path_cm2_V_s": 0.289}, "r²SCAN with spin–orbit coupling": {"sign": "as of electrons", "Hall_density_1e22_per_cm3": 6.56, "Hall_density_per_atom": 1.22, "Hall_mobility_for_each_nm_of_path_cm2_V_s": 0.288}}, "by_band_in_r²SCAN_for_equal_paths": {"about": "The bands near the Fermi level, upwards in energy, but for those with next to no part. Two that a screw axis sticks together on a face of the zone count as one.", "bands": [{"percent_of_the_conductivity": 0.0, "part_of_the_mean_Hall_coefficient_1e-10_m3_C": 0.012}, {"percent_of_the_conductivity": 0.5, "part_of_the_mean_Hall_coefficient_1e-10_m3_C": 0.292}, {"percent_of_the_conductivity": 53.8, "part_of_the_mean_Hall_coefficient_1e-10_m3_C": 2.69}, {"percent_of_the_conductivity": 45.7, "part_of_the_mean_Hall_coefficient_1e-10_m3_C": -3.6}]}, "magnetoresistance": {"about": "The rise of the resistivity in a field, in % and to no finer than 0.001, for equal paths. It depends only on the field times the path. A mean is over fields and currents along x, y and z. These values have no lab check.", "transverse_mean": {"r²SCAN": {"100 T nm": 1.4, "1000 T nm": 35.0}, "PBEsol": {"100 T nm": 1.5, "1000 T nm": 36.0}, "LAK": {"100 T nm": 1.4, "1000 T nm": 35.0}, "HSE06": {"100 T nm": 1.1, "1000 T nm": 32.0}, "r²SCAN with spin–orbit coupling": {"100 T nm": 1.1, "1000 T nm": 33.0}}, "longitudinal_mean": {"r²SCAN": {"100 T nm": 0.99, "1000 T nm": 23.0}, "PBEsol": {"100 T nm": 1.0, "1000 T nm": 23.0}, "LAK": {"100 T nm": 0.96, "1000 T nm": 23.0}, "HSE06": {"100 T nm": 0.78, "1000 T nm": 20.0}, "r²SCAN with spin–orbit coupling": {"100 T nm": 0.7, "1000 T nm": 19.0}}, "in_r²SCAN_at_100_T_nm": {"field along x": {"current along x": 0.98, "current along y": 1.4, "current along z": 1.8}, "field along y": {"current along x": 1.4, "current along y": 0.99, "current along z": 1.8}, "field along z": {"current along x": 1.2, "current along y": 1.2, "current along z": 1.0}}}, "Fermi_surface": {"r²SCAN": {"rho_lambda_1e-16_ohm_m2": {"along a": 33.6, "along c": 27.5, "mean": 31.3}, "mean_speed_1e5_m_s": 1.87, "ballistic_conductance_1e15_S_m2": {"(0001)": 0.245, "(10-10)": 0.224, "(11-20)": 0.223, "(10-11)": 0.244}}, "PBEsol": {"rho_lambda_1e-16_ohm_m2": {"along a": 33.6, "along c": 27.7, "mean": 31.4}, "mean_speed_1e5_m_s": 1.87, "ballistic_conductance_1e15_S_m2": {"(0001)": 0.247, "(10-10)": 0.224, "(11-20)": 0.223, "(10-11)": 0.243}}, "LAK": {"rho_lambda_1e-16_ohm_m2": {"along a": 33.3, "along c": 27.9, "mean": 31.3}, "mean_speed_1e5_m_s": 1.82, "ballistic_conductance_1e15_S_m2": {"(0001)": 0.241, "(10-10)": 0.225, "(11-20)": 0.223, "(10-11)": 0.245}}, "HSE06": {"rho_lambda_1e-16_ohm_m2": {"along a": 34.0, "along c": 31.2, "mean": 33.0}, "mean_speed_1e5_m_s": 2.33, "ballistic_conductance_1e15_S_m2": {"(0001)": 0.223, "(10-10)": 0.217, "(11-20)": 0.218, "(10-11)": 0.231}}, "r²SCAN with spin–orbit coupling": {"rho_lambda_1e-16_ohm_m2": {"along a": 34.8, "along c": 30.2, "mean": 33.1}, "mean_speed_1e5_m_s": 1.81, "ballistic_conductance_1e15_S_m2": {"(0001)": 0.225, "(10-10)": 0.214, "(11-20)": 0.212, "(10-11)": 0.232}}}, "at_0_K": {"Hall_coefficient_1e-10_m3_C": {"r²SCAN": {"equal_mean_free_paths": {"field along a": 0.011, "field along c": -6.82, "mean": -2.27}, "equal_relaxation_times": {"field along a": -0.685, "field along c": -9.65, "mean": -3.67}}}, "largest_change_of_a_component_with_finer_meshes_and_sheets_in_r²SCAN": {"equal_mean_free_paths": {"1e-10_m3_C": 0.006, "percent_of_the_largest_component": 0.1}, "equal_relaxation_times": {"1e-10_m3_C": 0.006, "percent_of_the_largest_component": 0.1}}}, "copper_calculated_likewise": {"Hall_coefficient_at_295_K_1e-10_m3_C": {"with_the_phonons'_scattering": {"r²SCAN": -0.399, "PBEsol": -0.389, "RPBE": -0.477}, "equal_mean_free_paths": {"r²SCAN": -0.357, "PBEsol": -0.358, "LAK": -0.35, "HSE06": -0.375}, "equal_relaxation_times": {"r²SCAN": -0.452, "PBEsol": -0.453, "LAK": -0.444, "HSE06": -0.472}}, "transverse_magnetoresistance_at_100_T_nm_percent": {"r²SCAN": 0.027, "PBEsol": 0.027, "LAK": 0.027, "HSE06": 0.028}}, "structure_in_r²SCAN": {"conventional_cell": {"lengths_A": [9.4323, 9.4323, 10.8307], "angles_deg": [90.0, 90.0, 120.0]}, "primitive_vectors_A": [[4.7161, 2.7229, 3.6102], [-4.7161, 2.7229, 3.6102], [0.0, -5.4457, 3.6102]], "fractional_sites": [["Cd", 0.0, 0.0, 0.0], ["Mo", 0.4115, 0.5535, 0.2253], ["Mo", 0.2253, 0.4115, 0.5535], ["Mo", 0.5535, 0.2253, 0.4115], ["Mo", 0.5885, 0.4465, 0.7747], ["Mo", 0.7747, 0.5885, 0.4465], ["Mo", 0.4465, 0.7747, 0.5885], ["S", 0.2262, 0.2262, 0.2262], ["S", 0.7738, 0.7738, 0.7738], ["S", 0.2706, 0.6213, 0.8703], ["S", 0.8703, 0.2706, 0.6213], ["S", 0.6213, 0.8703, 0.2706], ["S", 0.7294, 0.3787, 0.1297], ["S", 0.1297, 0.7294, 0.3787], ["S", 0.3787, 0.1297, 0.7294]]}, "notes_on_the_results": {"doubts": ["In HSE06 the program warned of a possible lower state, with a gap or unpaired spins, though true metals can get that warning too. None was searched for.", "In r²SCAN its bands' parts of the mean Hall coefficient for equal paths nearly cancel, so unequal scattering could change even its sign."]}, "run_times": ["r²SCAN relaxation of the crystal, with a search for lower electronic states, in our DFT code (15 atoms): 434 s on 32 vCPUs (Intel Xeon).", "r²SCAN Fermi sheets at 295 K, with their orbits in a magnetic field, in our DFT code (15 atoms): 206 s on 16 vCPUs (AMD EPYC 9755).", "r²SCAN Fermi sheets at 0 K, with their orbits in a magnetic field, in our DFT code, 2 runs (15 atoms): 29 to 177 s each on 16 vCPUs (AMD EPYC, Intel Xeon).", "PBEsol Fermi sheets at 295 K, with their orbits in a magnetic field, in our DFT code (15 atoms): 98 s on 16 vCPUs (Intel Xeon).", "LAK Fermi sheets at 295 K, with their orbits in a magnetic field, in our DFT code (15 atoms): 159 s on 16 vCPUs (Intel Xeon).", "HSE06 Fermi sheets at 295 K, with their orbits in a magnetic field, in our DFT code (15 atoms): 106 s on 16 vCPUs (AMD EPYC).", "r²SCAN with spin–orbit coupling Fermi sheets at 295 K, with their orbits in a magnetic field, in our DFT code (15 atoms): 330 s on 16 vCPUs (Intel Xeon)."]}